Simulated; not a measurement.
{"formula": "Mg3ZnIn2", "space_group": "P4/mmm", "property": "relaxed structure and formation energy", "method": {"name": "r²SCAN", "program": "dft", "known_error": "On alloys and other crystals with few anions or none in our tests, it missed measured formation enthalpies by 0.05 eV per atom and volumes by 1.5% on average. Its competing phases and elements may have used any of our builds. Put on one zero, their energies agreed within 0.13 meV per atom in nine of ten, but about one magnetic run in fifty ended in another state."}, "notes": ["A learned potential took the relaxation's first steps, and DFT finished it. No distortion of lower symmetry was looked for, except any that an order of spins or orbitals brings, so the crystal may be unstable against one.", "The hull is built from a list of measured and predicted phases of these elements, in the same method. Most of those were relaxed by a learned potential and then loosely by DFT, which in a few left the potential's cell as it was.", "The states at the Fermi level are averaged over about 0.1 eV.", "A label such as Mg1 counts that element's sites, in the structure's order.", "The formation energy is relative to hcp Mg, hcp Zn and tetragonal In.", "Our list of phases has no other structure of this formula, so none was compared."], "values": {"formation_energy_eV_per_atom": -0.105, "energy_above_hull_meV_per_atom": 37, "cohesive_energy_eV_per_atom": 2.0, "band_gap_eV": 0.0, "states_at_fermi_level_per_eV_per_atom": 0.36, "unenhanced_sommerfeld_coefficient_mJ_per_K2_per_mol_of_atoms": 0.84, "density_g_per_cm3": 4.86, "volume_Å3_per_atom": 20.96, "magnetic_order": "none", "dimensions_of_bonding": 3, "is_polar": false, "nearest_neighbours_Å": {"Mg–Zn": 2.85, "In–In": 3.16, "Mg–Mg": 3.16}, "neighbours": {"Mg1": "4 Mg at 3.16 Å and 8 In at 3.17 Å [cuboctahedron]", "Mg2": "4 Zn at 2.85 Å, 4 Mg at 3.16 Å and 4 In at 3.20 Å", "Zn": "8 Mg at 2.85 Å and 4 Zn at 3.16 Å [distorted cuboctahedron]", "In": "4 In at 3.16 Å and 8 Mg (4 at 3.17 and 4 at 3.20 Å) [cuboctahedron]"}, "lowest_mixture_of_other_formulas": [{"formula": "MgIn", "space_group": "P4/mmm", "share_of_atoms": 0.5, "formation_energy_eV_per_atom": -0.136, "structure_is_from": "the Materials Project"}, {"formula": "Mg2In", "space_group": "P-62m", "share_of_atoms": 0.25, "formation_energy_eV_per_atom": -0.13, "structure_is_from": "the Materials Project"}, {"formula": "MgZn2", "space_group": "P6_3/mmc", "share_of_atoms": 0.25, "formation_energy_eV_per_atom": -0.165, "structure_is_from": "the Materials Project"}], "energy_above_that_mixture_meV_per_atom": 37}, "structure": {"cell": {"a": 3.157, "c": 12.618}, "sites": [["Mg", "1a", 0, 0, 0], ["Mg", "2g", 0, 0, 0.3596], ["Zn", "1d", 0.5, 0.5, 0.5], ["In", "2h", 0.5, 0.5, 0.1778]], "relaxed_in": "r²SCAN", "before_relaxation": {"source": "a calculated one from the Alexandria database", "space_group": "P4/mmm", "cell": {"a": 3.233, "c": 12.448}, "sites": [["Mg", "1a", 0, 0, 0], ["Mg", "2g", 0, 0, 0.3606], ["Zn", "1d", 0.5, 0.5, 0.5], ["In", "2h", 0.5, 0.5, 0.1791]]}}, "notes_on_the_results": {"notes": ["The relaxed crystal is itself among the listed phases, one from Alexandria.", "No moments survive from a start with parallel spins."]}, "run_times": {"relaxation_and_ground_state": ["The learned potential PET-MAD, first guess at the structure, which DFT may not use (6 atoms): 13 s on 4 vCPUs (AMD EPYC).", "r²SCAN single point, 4 runs (6 atoms): from 6 s (256 k-points, light settings) to 10 s (676 k-points) on 4 vCPUs (AMD EPYC), summing to 35 s.", "r²SCAN relaxation (6 atoms, 288 k-points, 8 steps): 18 s on 4 vCPUs (AMD EPYC).", "r²SCAN relaxation (6 atoms, 676 k-points, 5 steps): 10 s on 16 vCPUs (AMD EPYC).", "r²SCAN single point with band energies (6 atoms, 324 k-points, bands at 198 k-points): 13 s on 4 vCPUs (AMD EPYC).", "Together these used 7.9 vCPU-minutes."]}}